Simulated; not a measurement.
{"formula": "Cs3La2AcSe6", "space_group": "C2/m", "property": "relaxed structure and formation energy", "method": {"name": "r²SCAN+rVV10", "program": "dft", "known_error": "On compounds with a large volume per atom in our tests, it missed measured formation enthalpies by 0.06 eV per atom and volumes by 1.7% on average."}, "notes": ["A learned potential took the relaxation's first steps, and DFT finished it. No distortion of lower symmetry was looked for, except any that an order of spins or orbitals brings, so the crystal may be unstable against one.", "The values with spin–orbit coupling rest on a further run, with no atom moved. All the others leave it out.", "The hull is built from a list of measured and predicted phases of these elements, in the same method. Most of those were relaxed by a learned potential and then loosely by DFT, which in a few left the potential's cell as it was.", "A label such as Cs1 counts that element's sites, in the structure's order.", "The formation energy is relative to bcc Cs, double hcp La, fcc Ac and trigonal Se.", "Our list of phases has no other structure of this formula, so none was compared.", "Actinium has no stable isotope, so this crystal is radioactive.", "The gap in r²SCAN+rVV10 is typically 20 to 30% too narrow, by our tests.", "With spin–orbit coupling a gap in r²SCAN+rVV10 is usually too narrow, so it needn't be nearer the real one than the gap without."], "structure": {"cell": {"a": 7.799, "b": 13.507, "c": 8.724, "beta": 107.34}, "sites": [["Cs", "2a", 0, 0, 0], ["Cs", "4g", 0, 0.3346, 0], ["La", "4h", 0, 0.1668, 0.5], ["Ac", "2d", 0, 0.5, 0.5], ["Se", "4i", 0.2241, 0, 0.6947], ["Se", "8j", 0.2355, 0.3296, 0.6953]], "relaxed_in": "r²SCAN+rVV10", "before_relaxation": {"source": "a calculated one from the Alexandria database", "space_group": "C2/m", "cell": {"a": 7.878, "b": 13.646, "c": 8.795, "beta": 107.38}, "sites": [["Cs", "2a", 0, 0, 0], ["Cs", "4g", 0, 0.334, 0], ["La", "4h", 0, 0.1667, 0.5], ["Ac", "2d", 0, 0.5, 0.5], ["Se", "4i", 0.2234, 0, 0.6922], ["Se", "8j", 0.2345, 0.3297, 0.6925]]}}, "values": {"formation_energy_eV_per_atom": -2.096, "energy_above_hull_meV_per_atom": 2, "cohesive_energy_eV_per_atom": 4.67, "band_gap_eV": 2.54, "gap_is_direct": false, "least_direct_gap_eV": 2.67, "density_g_per_cm3": 5.21, "volume_Å3_per_atom": 36.55, "magnetic_order": "none", "formation_energy_with_spin_orbit_eV_per_atom": -2.096, "band_gap_with_spin_orbit_eV": 2.4, "least_direct_gap_with_spin_orbit_eV": 2.59, "dimensions_of_bonding": 3, "is_polar": false, "nearest_neighbours_Å": {"La–Se": 3.04, "Ac–Se": 3.11, "Cs–Se": 3.6}, "neighbours": {"Cs1": "6 Se (2 at 3.60 and 4 at 3.65 Å) [CsSe₆ octahedron, angles 76 to 104°]", "Cs2": "6 Se (2 at 3.60 and 4 at 3.65 Å) [CsSe₆ octahedron, angles 76 to 104°]", "La": "6 Se at 3.04 Å [LaSe₆ octahedron, angles 84 to 94°]", "Ac": "6 Se (2 at 3.11 and 4 at 3.12 Å) [AcSe₆ octahedron, angles 85 to 95°]", "Se1": "2 La at 3.04 Å, 1 Ac at 3.11 Å and 3 Cs (1 at 3.60 and 2 at 3.65 Å)", "Se2": "2 La at 3.04 Å, 1 Ac at 3.12 Å and 3 Cs (1 at 3.60 and 2 at 3.65 Å)"}, "lowest_mixture_of_other_formulas": [{"formula": "CsLaSe2", "space_group": "R-3m", "share_of_atoms": 0.667, "formation_energy_eV_per_atom": -2.095, "structure_is_by_analogy": true}, {"formula": "CsAcSe2", "space_group": "R-3m", "share_of_atoms": 0.333, "formation_energy_eV_per_atom": -2.103, "structure_is_from": "Alexandria"}], "energy_above_that_mixture_meV_per_atom": 2}, "notes_on_the_results": {"notes": ["Through its 6 Se, La shares edges with 3 La and 3 Ac. Through its 6 Se, Ac shares edges with 6 La. That count leaves out Cs.", "No moments survive from a start with parallel spins.", "The band gap is indirect, from Γ to the zone-boundary point k = (0, 1, 0). The least direct gap lies at a point near k = (0.51, 0.35, −0.49). Here k is in the reciprocal axes of the conventional cell."]}, "run_times": {"relaxation_and_ground_state": ["The learned potential PET-MAD, first guess at the structure, which DFT may not use (12 atoms): 15 s on 4 vCPUs (AMD EPYC).", "r²SCAN+rVV10 single point, 2 runs (12 atoms): 47 s (18 k-points) and 2.0 min (3×3×3 k-mesh, spin-polarised) on 4 vCPUs (Intel Xeon).", "r²SCAN+rVV10 relaxation, 2 runs (12 atoms): 59 s (100 k-points, 2 steps) and 76 s (3×3×3 k-mesh, 6 steps) on 16 vCPUs (Intel Xeon).", "r²SCAN+rVV10 single point with band energies, 3 runs (12 atoms, 3×3×3 k-mesh): from 12 s (bands at 45 k-points) to 36 s (bands at 81 k-points) on 16 vCPUs, summing to 72 s.", "r²SCAN+rVV10+SOC single point with band energies, 2 runs (12 atoms, 18 k-points): 90 s (bands at 12 k-points) and 16 min (with a search for the band edges over many further k-points) on 16 vCPUs (Intel Xeon).", "Together these used 5.8 vCPU-hours."]}}